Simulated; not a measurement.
{"formula": "LaYPt2Si2", "space_group": "P-3m1", "property": "plasma frequency and Fermi velocity", "method": {"name": "r²SCAN", "program": "The DFT code and BoltzTraP2 26.3.1", "known_error": "In our tests on 28 metals, its plasma frequencies missed the measured ones by 13% in the median and were mostly too high, most of all in the magnets Fe and FeSn, at 1.7 and 2.6 times the measured."}, "notes": ["BoltzTraP2 interpolated the bands from 512 irreducible k-points. The sums over the Fermi surface are at 300 K, without spin–orbit coupling. The plasma frequency is Drude's, unscreened. All electrons are taken to have one mean free path λ, which isn't calculated. Correlations that make electrons heavier are left out."], "structure": {"cell": {"a": 4.165, "c": 8.456}, "sites": [["La", "1a", 0, 0, 0], ["Y", "1b", 0, 0, 0.5], ["Pt", "2d", "1/3", "2/3", 0.2658], ["Si", "2d", "1/3", "2/3", 0.7387]], "relaxed_in": "r²SCAN", "starting_structure": "a calculated one from the Alexandria database"}, "values": {"plasma_frequency_eV": 4.79, "rms_fermi_velocity_1e5_m_per_s": 5.26, "resistivity_times_mean_free_path_1e-16_ohm_m2": 12.8, "lowest_plasma_frequency_eV": 3.02, "highest_plasma_frequency_eV": 5.47, "resistivity_times_mean_free_path_along_best_axis_1e-16_ohm_m2": 10.6, "resistivity_times_mean_free_path_along_worst_axis_1e-16_ohm_m2": 21.7}, "ground_state": {"method": "r²SCAN", "program": "dft", "energy_above_hull_meV_per_atom": 32, "magnetic_order": "none"}, "notes_on_the_results": {"notes": ["The plasma frequency is 5.47 eV in the ab plane and 3.02 along c, with a root mean square of 4.79. On their own k-mesh, these sums have 0.67 states per eV and atom at the Fermi level.", "The resistivity times λ is 10.6 × 10⁻¹⁶ Ω m² in the ab plane and 21.7 along c, with a harmonic mean of 12.8."]}, "run_times": {"this_property": ["r²SCAN single point with band energies, 2 runs (6 atoms, 450 k-points): 14 s (bands at 84 k-points) and 19 s (bands at 198 k-points) on 4 vCPUs (AMD EPYC).", "r²SCAN single point with band energies, 3 runs (6 atoms, 450 k-points): from 10 s (bands at 512 k-points) to 11 s (bands at 320 k-points) on 16 vCPUs (AMD EPYC), summing to 32 s.", "BoltzTraP2, band interpolation and Boltzmann transport, 3 runs (6 atoms, 6 bands): from 8 s (512 irreducible k-points) to 12 s (198 irreducible k-points) on 4 vCPUs, summing to 31 s.", "Together these used 13 vCPU-minutes."]}}